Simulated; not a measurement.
{"formula": "InAs3O9", "space_group": "Cc", "property": "refractive index and optical absorption", "method": {"name": "r²SCAN by independent particles, moved to HSE06's gap, without excitons, local fields, phonons or spin–orbit coupling", "program": "dft", "known_error": "In our tests on 54 crystals with direct gaps over 1.2 eV, it missed the refractive index measured below the gap by 3% on average, while Abbe numbers were about a quarter too high, and absorption near the edge was often only half the measured."}, "notes": ["The remaining notes are on the crystal's structure and ground state.", "The gap in r²SCAN is typically 20 to 30% too narrow, by our tests."], "structure": {"cell": {"a": 14.085, "b": 6.863, "c": 10.037, "beta": 128.02}, "sites": [["In", "4a", 0, 0.2338, 0], ["As", "4a", 0.1374, 0.4209, 0.8239], ["As", "4a", 0.2591, 0.0596, 0.7786], ["As", "4a", 0.3616, 0.393, 0.6772], ["O", "4a", 0.0302, 0.3335, 0.8267], ["O", "4a", 0.0985, 0.4853, 0.1458], ["O", "4a", 0.1301, -0.0002, 0.0969], ["O", "4a", 0.2202, 0.4024, 0.4793], ["O", "4a", 0.2457, 0.2408, 0.8896], ["O", "4a", 0.3417, 0.1062, 0.423], ["O", "4a", 0.3522, 0.161, 0.7378], ["O", "4a", 0.3628, 0.4449, 0.2987], ["O", "4a", 0.4773, 0.3903, 0.6751]], "relaxed_in": "r²SCAN", "starting_structure": "a calculated one from the Alexandria database"}, "values": {"refractive_index_at_long_wavelengths": 1.72, "electronic_permittivity": 2.96, "refractive_index_at_589_nm": 1.75, "refractive_index_at_589_nm_by_polarisation": {"along b": 1.73, "perpendicular to the ab plane": 1.75, "along a": 1.76}, "birefringence_at_long_wavelengths": 0.023, "birefringence_at_589_nm": 0.024, "abbe_number": 41, "onset_of_direct_absorption_at_1_per_μm_eV": 5.08, "onset_above_band_gap_eV": 0.54, "onset_of_direct_absorption_at_10_per_μm_eV": 5.72, "direct_absorption_at_589_nm_per_μm": 0, "efficiency_of_an_ideal_solar_cell_0.5_μm_thick_by_direct_absorption_percent": 0.0}, "ground_state": {"method": "r²SCAN", "program": "dft", "energy_above_hull_meV_per_atom": 22, "magnetic_order": "none"}, "notes_on_the_results": {"notes": ["Every transition is moved up by 1.19 eV, which makes the least direct gap 4.54 eV, as in HSE06. That is also its band gap.", "The transition across r²SCAN's least direct gap, at Γ, is weak: its Kane energy 2|p|²/m is 0.09 eV, as a mean over polarisations. The first transition at that point whose mean Kane energy is 1 eV or more lies 0.89 eV higher.", "Direct absorption that is under 1 per μm, but can still matter in a thick piece, begins at the least direct gap of 4.54 eV.", "Some polarisation reaches 1 per μm at 4.93 eV, and at 5.32 eV all of them do, a spread of 0.39 eV. The first polarisation lies at 18° from a and the last perpendicular to the ab plane, 74° apart.", "Up to 12 eV, the mean ε₂, smoothed, has a peak of 2.5 at 7.2 eV.", "The onsets share the error of HSE06's gap. In our tests on crystals other than halides to which it gave 4 to 6 eV, HSE06 missed 14 measured band gaps by 0.4 eV on average, nearly always too narrow, and 28 edges of absorption by as much, either way."]}, "run_times": {"this_property": ["HSE06 single point with band energies (26 atoms, 18 k-points, bands at 4 k-points): 45 s on 16 vCPUs (AMD EPYC).", "r²SCAN single point with independent-particle optics, 2 runs (26 atoms, 45 k-points): 43 s (1 k-point for the optics, 42 empty bands) and 11 min (81 empty bands) on 4 vCPUs (AMD EPYC).", "Together these used 60 vCPU-minutes."]}}